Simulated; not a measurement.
{"formula": "Ag3PuBr7", "space_group": "Cm", "property": "Bader charges", "method": {"name": "r²SCAN+U (U = 1 eV on Pu), with Bader's analysis of the density", "program": "our DFT code", "known_error": "In our tests on over 100 crystals, our DFT code's and VASP's mean charges of an element differed by 0.01 e in the median, and by about 0.3 e at most, in perchlorates, where our DFT code's match a calculation with all the electrons."}, "notes": ["Sites are numbered by element in the order of the structure's list, and are given only where an element's atoms differ by 0.05 e or more.", "A Bader charge is not an oxidation state: in a salt it's usually smaller, and in an alloy it also counts how the atoms share the space.", "Our own script averages the atoms' charges, and gives any maximum of the density on a bond between two like atoms of a non-metal or metalloid to those atoms.", "The values leave out spin–orbit coupling.", "The remaining notes are on the crystal's structure and ground state.", "r²SCAN+U can choose the wrong magnetic order, or give one to a crystal that really has none."], "caution": "The crystal's structure or ground state is in some doubt; see the notes after the results.", "values": {"mean_charges_e": {"Ag": 0.53, "Pu": 2.06, "Br": -0.52}, "charges_of_unlike_sites_e": {"Ag1": 0.57, "Ag2": 0.51, "Br1": -0.47, "Br2": -0.5, "Br3": -0.55, "Br4": -0.54, "Br5": -0.53}, "mean_basin_volumes_Å3": {"Ag": 24.2, "Pu": 19.5, "Br": 37.5}}, "structure": {"cell": {"a": 12.662, "b": 8.91, "c": 7.143, "beta": 109.05}, "sites": [["Ag", "2a", 0, 0, 0], ["Ag", "4b", 0.1742, 0.2715, 0.7054], ["Pu", "2a", 0.6565, 0, 0.2729], ["Br", "2a", 0.1621, 0, 0.8395], ["Br", "2a", 0.5305, 0, 0.5332], ["Br", "2a", 0.778, 0, 0.997], ["Br", "4b", 0.0006, 0.2966, 0.0494], ["Br", "4b", 0.3052, 0.2825, 0.4756]], "relaxed_in": "r²SCAN+U (U = 1 eV on Pu)", "starting_structure": "a calculated one from the Alexandria database"}, "ground_state": {"method": "r²SCAN+U", "program": "our DFT code", "energy_above_hull_meV_per_atom": 64, "magnetic_order": "antiferromagnetic", "kind_of_order_is_decided_in_this_method": false}, "notes_on_the_results": {"notes": ["The basins leave out 7% of the cell, where the density is under 0.001 electrons per bohr³.", "The remaining notes are on the crystal's structure and ground state.", "The crystal's relaxation moved far from the starting structure.", "The ground state's moments on plutonium are the spins alone, without the orbital moments that spin–orbit coupling brings. The real moments on plutonium, and their order, may be quite different, or they may vanish.", "The magnetic order is undecided, since the lowest states are too close to rank with confidence.", "The ground state's band edges weren't searched for again with spin–orbit coupling, so its gap with that may be too wide."]}, "run_times": {"this_property": ["Our DFT code, r²SCAN+U single point with Bader charges (22 atoms, 72 k-points, spin-polarised): 5.2 min on 16 vCPUs (Intel Xeon)."]}}